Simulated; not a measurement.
{"formula": "C6H3KN2O4", "space_group": "Cc", "property": "effective masses", "method": {"name": "r²SCAN+rVV10 without spin–orbit coupling or phonons, as the bare bands' conductivity masses, averaged over each edge's carriers at 300 K", "program": "The DFT code and BoltzTraP2 26.3.1", "known_error": "We have no test on bands as narrow as its holes', whose masses depend strongly on the functional, and whose real carriers often hop as small polarons, while in our tests the electrons' masses of 12 semiconductors were 8% off HSE06's."}, "notes": ["A carrier's mass is the harmonic mean over directions.", "The distance to the next band is the least at one k-point, among the states within 0.1 eV of the edge.", "Values are capped at 50 mₑ. A heavier mass is only rough, and the interpolation's noise can make it far too light.", "Coordinates of k are in the reciprocal axes of the conventional cell.", "The remaining notes are on the crystal's structure and ground state.", "The gap in r²SCAN+rVV10 is typically 20 to 30% too narrow, by our tests."], "values": {"electron_mass_mₑ": 2.3, "electron_masses_by_direction_mₑ": {"at 12° from the normal to the bc plane": 1.0, "at 12° from c": 3.7, "along b": 12}, "electron_density_of_states_mass_mₑ": 2.9, "effective_density_of_conduction_states_at_300_K_per_cm3": 1.2e+20, "conduction_bottom_at": "zone-boundary point k = (0, 1, 0)", "distance_to_the_next_conduction_band_eV": 0.0, "hole_mass_mₑ": 9.8, "hole_masses_by_direction_mₑ": {"at 24° from [101]": 4.2, "along b": 18, "at 32° from [10−1]": "over 50"}, "hole_density_of_states_mass_mₑ": 12, "effective_density_of_valence_states_at_300_K_per_cm3": 1e+21, "valence_top_at": "Γ", "distance_to_the_next_valence_band_eV": 0.0}, "structure": {"cell": {"a": 4.207, "b": 12.348, "c": 13.736, "beta": 91.99}, "sites": [["K", "4a", 0, -0.0004, 0], ["C", "4a", -0.0008, 0.4406, 0.7489], ["C", "4a", 0.0984, 0.2716, 0.1069], ["C", "4a", 0.1803, 0.2838, 0.8161], ["C", "4a", 0.3156, 0.216, 0.1814], ["C", "4a", 0.3964, 0.2276, 0.8904], ["C", "4a", 0.4977, 0.2753, 0.2488], ["O", "4a", 0.0656, 0.2064, 0.4429], ["O", "4a", 0.0902, 0.3714, 0.1021], ["O", "4a", 0.4045, 0.128, 0.8956], ["O", "4a", 0.4308, 0.2942, 0.5544], ["N", "4a", 0.1784, 0.3919, 0.8177], ["N", "4a", 0.3193, 0.1078, 0.1801], ["H", "4a", -0.0001, 0.4718, 0.2488], ["H", "4a", 0.244, 0.2497, 0.4975], ["H", "4a", 0.4973, 0.363, 0.2487]], "relaxed_in": "r²SCAN+rVV10", "starting_structure": "a measured one from the Crystallography Open Database"}, "ground_state": {"method": "r²SCAN+rVV10", "program": "dft", "energy_above_hull_meV_per_atom": 185, "magnetic_order": "none"}, "notes_on_the_results": {"notes": ["Holes, whose edge lies at Γ: 4.17 mₑ at 24° from [101], 18.3 along b and 79 at 32° from [10−1], with a harmonic mean of 9.78. Their density-of-states mass, with all bands and valleys, is 12.0 mₑ. At the edge's own wavevector, the next band lies 0.09 eV lower. Among the states within 0.1 eV of the edge, that vertical distance falls to zero."]}, "run_times": {"this_property": ["r²SCAN+rVV10 single point with band energies, 6 runs (32 atoms, 24 k-points): from 11 s (bands at 12 k-points) to 68 s (bands at 289 k-points) on 16 vCPUs (AMD EPYC), summing to 3.9 min.", "BoltzTraP2, band interpolation and Boltzmann transport (32 atoms, 6 bands, 589 irreducible k-points): 21 s on 4 vCPUs (Intel Xeon).", "Together these used 63 vCPU-minutes."]}}